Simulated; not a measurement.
{"formula": "Ba5Nb2O9(O2)", "space_group": "C2/c", "property": "large polarons", "method": {"name": "r²SCAN, by Fröhlich's model and Feynman's solution of it, from the band masses, the Born charges and the vibrations at Γ", "program": "dft", "known_error": "In our tests on six simple semiconductors and halides, the electrons' coupling lay within 20% of the value that follows from measurements in five (listed by Devreese, arXiv:cond-mat/0004497) and was half of it in CuCl (whose measured phonon we took from memory), and holes, edges of d or f bands and compounds of Pb, Bi or Po weren't tested."}, "notes": ["The remaining notes are on the crystal's structure and ground state.", "In a wide-gap oxide of Ti, V, Nb, Ta, Mo or W, the gap in r²SCAN is typically 0 to 15% below the measured edge of absorption, by our tests."], "caution": "Some of these results are doubtful; see the notes after them.", "structure": {"cell": {"a": 6.077, "b": 10.46, "c": 18.371, "beta": 91.43}, "sites": [["Ba", "4e", 0, 0.163, 0.25], ["Ba", "8f", 0.0027, 0.4992, 0.3608], ["Ba", "8f", 0.0112, 0.1641, 0.4774], ["Nb", "8f", 0.0063, 0.1672, 0.6699], ["O", "4e", 0, 0.6853, 0.25], ["O", "8f", 0.027, 0.0064, 0.6235], ["O", "8f", 0.1056, 0.4635, 0.5009], ["O", "8f", 0.208, 0.2436, 0.8928], ["O", "8f", 0.2201, 0.0964, 0.7572], ["O", "8f", 0.2413, 0.2563, 0.3722]], "relaxed_in": "r²SCAN", "starting_structure": "a calculated one from the Alexandria database"}, "values": {"electron_frohlich_coupling": null, "electron_polaron_binding_meV": null, "electron_polaron_mass_m_e": null, "hole_frohlich_coupling": null, "hole_polaron_binding_meV": null, "hole_polaron_mass_m_e": null, "mean_longitudinal_polar_phonon_meV": null}, "ground_state": {"method": "r²SCAN", "program": "dft", "energy_above_hull_meV_per_atom": 0, "magnetic_order": "none"}, "notes_on_the_results": {"notes": ["A vibration at Γ is too near zero to tell whether the crystal would distort. It lies at 17i cm⁻¹, and its kinetic energy is 66% O and 34% Ba. The model can't be solved with that vibration. ε∞, which doesn't depend on the vibrations, is 4.03."]}, "run_times": {"this_property": ["r²SCAN DFPT Γ-point phonons, permittivity and Born charges with their ground state (36 atoms, 24 k-points, further k-points of its own for the field's response): 1.8 min on 16 vCPUs (AMD EPYC).", "r²SCAN single point with band energies, 4 runs (36 atoms, 24 k-points): from 6 s (bands at 15 k-points) to 19 s (bands at 105 k-points) on 16 vCPUs, summing to 44 s.", "Together these used 40 vCPU-minutes."]}}